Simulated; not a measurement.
{"formula": "SrCaSe2", "space_group": "P4/nmm", "property": "point defect", "of": {"defect": "Li on Sr's site"}, "method": {"name": "r²SCAN+rVV10 supercell at one k-point, searched from several starting structures in PBEsol, corrected for its size, and set against HSE06's band edges", "program": "VASP 6.6.1, with our DFT code for the band edges and the permittivity, and pydefect 0.10.1 for the correction", "known_error": "Twenty-four acceptors' levels were 0.26 eV from measured ones on average, and mostly too deep, and localised holes were up to 0.8 eV too deep; formation energies were 0.5 eV off for Schottky and Frenkel pairs, nearly all in halides, and a like calculation of neutral oxygen vacancies was 0.8 eV off."}, "notes": ["Charges from +1 to −1 were calculated, in a supercell of 48 atoms whose images lie 9.6 Å apart. There, at one mean-value k-point, away from Γ, VASP relaxed eleven defect structures with PBEsol, and then, with r²SCAN+rVV10, the best at each charge that the defect held. A relaxation stops, often at its first step in the second functional, once it is predicted to gain under 4 meV more in the first or 8 meV in the second, and that gain is counted. One that runs out of steps may have up to 50 meV left. The size correction (after Kumagai and Oba) uses a static permittivity of 10.7 to 11.3 by axis.", "The remaining notes are on the crystal's structure and ground state.", "The gap in r²SCAN+rVV10 is typically 20 to 30% too narrow, by our tests."], "caution": "Some of these results are doubtful; see the notes after them.", "structure": {"origin_choice": 2, "cell": {"a": 4.31, "c": 12.135}, "sites": [["Sr", "2c", 0.25, 0.25, 0.1284], ["Ca", "2c", 0.25, 0.25, 0.6216], ["Se", "2c", 0.25, 0.25, 0.3809], ["Se", "2c", 0.25, 0.25, 0.8688]], "relaxed_in": "r²SCAN+rVV10", "starting_structure": "a calculated one from the Open Quantum Materials Database"}, "values": {"host_band_gap_eV": 2.99, "stable_charges": [0, -1], "further_charges_may_be_stable": true, "transition_levels": [{"charges": "0/-1", "above_valence_band_eV": 0.44, "below_conduction_band_eV": 2.55, "kind": "hole localised at the defect"}], "formation_energy_with_fermi_level_at_valence_band_top_eV": {"+1": 1.83, "0": 1.18, "-1": 1.62}, "formation_energy_with_fermi_level_in_mid_gap_eV": 0.12, "growth_for_these_energies": {"favours_the_defect": "most", "chemical_potentials_from_elements_at_0_K_eV": {"Li": -2.13, "Sr": -4.78}, "in_equilibrium_with": ["the phases into which the crystal would decompose, in its place", "elemental Se", "solid SrSe from the Materials Project", "solid Li₂Se from the Materials Project"]}, "unpaired_electrons": {"0": 1, "-1": 0}, "capture_of_a_carrier": {"charge_before": 0, "captures": "electron", "zero_phonon_line_eV": 2.55, "relaxation_energy_eV": 0.37, "mean_phonon_energy_meV": 23, "huang_rhys_factor": 16.2, "classical_barrier_to_nonradiative_capture_eV": 3.19, "emission_peak_if_radiative_eV": 2.18, "emission_width_at_300_K_eV": 0.34}}, "ground_state": {"method": "r²SCAN+rVV10", "program": "our DFT code", "energy_above_hull_meV_per_atom": 20, "magnetic_order": "none"}, "notes_on_the_results": {"notes": ["Aligned by the mean electrostatic potential, HSE06's valence-band top lies 0.30 eV below r²SCAN+rVV10's, and its conduction-band bottom 0.19 eV above r²SCAN+rVV10's, whose gap is 2.50 eV with the supercell's settings. Unless it is said below, a deep level stays put while those edges move, so its depth changes by that edge's shift.", "At the level (0/−1) the hole is localised on a single Se (one with 1 Ca, 1 Li and 4 Sr neighbours). Its energy is taken from the orbital that it empties, in the distorted cell with that orbital filled, since r²SCAN would spread it out, and moves with the valence-band top from r²SCAN to HSE06. It isn't known whether the defect can turn positive, since no starting structure put a second hole into the first one's distortion.", "At a charge of −1, it has 5 Se at 2.80 to 3.12 Å, where Sr had 6 Se at 3.05 to 3.15 Å (of which 1 Se is now 3.48 Å away), and lies 0.3 Å off the site. At a charge of 0 the defect has the localised hole. 51% of its orbital is on one Se, with 15% on another Se nearby. The first Se's bond to Li, of 2.91 Å, lengthens by 0.44 Å, its bond to Ca, of 2.95 Å, lengthens by 0.06 Å, and its 4 bonds to Sr, of 3.03 to 3.12 Å, lengthen by between 0.04 and 0.08 Å.", "At a charge of +1 it or the atoms near it can rearrange, but the best such structure that was found misses being stable by 0.65 eV where it comes nearest: it has 5 Se at 2.61 to 3.03 Å, where Sr had 6 Se at 3.05 to 3.15 Å (of which 1 Se is now 3.87 Å away), and lies 0.8 Å off the site, and one Se atom has moved 1.2 Å towards the defect's site, and two Se have formed a bond of 2.43 Å.", "These energies put the crystal 20 meV per atom above its competing phases of other formulas, which is within the functional's error, so it is taken as level with them, which narrows the chemical potentials' range or fixes them.", "At a charge of 0 the defect can capture an electron from the conduction-band bottom, which frees 2.55 eV. The atoms then move, by 2.3 amu^½ Å in mass-weighted distance, and give 0.37 eV to phonons, so the emission peaks at 2.18 eV. Of that relaxation, 0.18 eV is the correction for the cell's size, mostly for the ions' polarisation beyond it. The motion and its forces are only those within the cell. By the forces that set off that motion, the phonons' mean energy is 23 meV, and so the Huang–Rhys factor is 16. That makes the band 0.22 eV wide at half its height in the cold, and 0.34 eV at 300 K. The two states' parabolas cross 3.2 eV up, which is the classical barrier to capture without light. Any error in HSE06's gap passes into these energies. Stiff modes rule the phonons' mean energy, so the Huang–Rhys factor is a lower bound. In our tests in GaN, this method's emission peaks were 0.15 to 0.9 eV too low.", "With the Fermi level less than 1.37 eV below the conduction-band bottom its energy is below zero, so it would form until it had pushed the Fermi level back.", "Only the nearest neighbours are listed, so longer bonds may be left out. HSE06 often makes so wide a gap too narrow, by a few tenths of an eV or, in the widest, by over 2 eV, so levels may lie further from one edge or both than is given, and one just inside the true gap may be missed. The edges' error also passes into the formation energies of charged states, and of those with a shallow or localised carrier.", "The remaining notes are on the crystal's structure and ground state.", "Another structure of this formula, one from Alexandria in space group R-3m, lies 10 meV per atom below the crystal."]}, "run_times": {"this_property": ["Our DFT code, r²SCAN single point, 2 runs (8 atoms): 6 s (50 k-points) and 8 s (243 k-points) on 4 vCPUs (AMD EPYC).", "Our DFT code, r²SCAN single point with band energies, 4 runs (8 atoms): from 6 s (50 k-points, bands at 5 k-points) to 13 s (50 k-points, bands at 40 k-points) on 4 vCPUs (AMD EPYC), summing to 35 s.", "Our DFT code, HSE06 single point with band energies (8 atoms, 50 k-points, bands at 2 k-points): 43 s on 16 vCPUs (AMD EPYC).", "Our DFT code, r²SCAN DFPT Γ-point phonons, permittivity and Born charges with their ground state (8 atoms, 100 k-points, further k-points of its own for the field's response): 31 s on 16 vCPUs (AMD EPYC).", "pydefect, finite-size charge corrections, 22 runs: 2 to 3 s each on 4 vCPUs, summing to 54 s.", "Its runs, timed or not, include those on the perfect crystal, and any on an element, but not those behind its hull of competing phases."]}}